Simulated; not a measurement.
{"material": "amorphous SiO₂/largely crystalline HfO₂ with an oxide layer of Ag", "family": "dipole layers between amorphous silica and largely crystalline hafnia", "design": {"dopant": "Ag", "codopant": null, "share": 50}, "added_cations_1e14_per_cm2": {"Ag": 7.26}, "method": "Learned potentials made this structure. NEP89 quenched the two films, and PET-MAD relaxed them, and then, with every mass set to 25 u, melted the middle of the stack at 5000 K, held it at 3200 K for 4.5 ps, cooled it to 1400 K in 9 ps and then to 100 K, and relaxed it. r²SCAN at 500 eV (PAW, Γ point, dipole correction) then relaxed it for up to 12 steps, towards 0.12 eV/Å. Atoms tagged 0 stayed where the potentials put them, and those tagged 2 moved as one body. The undoped stacks' and crystalline oxides' values were calculated beforehand in the DFT code, with the same PAW files. A threshold shift is the vacuum step of a blank, which is the same stack with a layer of HfO₂, less this stack's.", "check_against_measurements": "This method missed its check: for six elements, differences between mean shifts were 0.32 V off, where 0.25 was allowed and predicting no change gives 0.44. That supports a large change's direction, and not its size. The other quantities are unchecked. No measured shift was compared for Ag.", "limits": "There is no silicon channel, gate metal or fixed charge, and the layer was put at the interface by hand. The potentials have no explicit long-range electrostatics. PET-MAD's energies favour large dipoles more than r²SCAN's do, so it probably exaggerates differences between layers. The slab's free faces can set its gap. The melt's height is fixed by an assumed volume for each oxide, which the added thickness mostly repeats.", "note": "This is one small glass. Its step scatters from glass to glass by 0.6 to 1.2 V, depending on the layer, so only the mean of many is a prediction. A state's shares are as the DFT code divides it among the atoms, and another division would give other shares.", "zero_of_the_shifts": "The blank only adds HfO₂ to HfO₂, which should shift nothing, yet its vacuum step lies 0.26 ± 0.05 V from that of the stack with no layer, for an unknown cause. So the zero of these shifts is unsure by about that much, and those from the blank were mostly more negative than the measured ones.", "threshold_shift_of_all_cells_V": {"mean": -0.943, "standard_error": 0.082, "cells": 121, "mean_from_the_stack_with_no_layer": -0.669}, "r2SCAN": {"vacuum_step_hafnia_less_silica_eV": -1.975, "slab_gap_eV": 2.008, "highest_filled_state_shares": {"Si": 0.01, "O": 0.45, "Hf": 0.01, "Ag": 0.53}, "lowest_empty_state_shares": {"Si": 0.02, "O": 0.37, "Hf": 0.09, "Ag": 0.52}, "threshold_shift_V": 0.557, "largest_force_left_eV_per_angstrom": 0.088, "dopants": {"Ag": {"effective_coordination_number": 3.08, "oxygen_bond_angstrom": 2.288, "share_of_its_oxygens_on_Si": 0.67, "share_of_its_oxygens_on_Hf": 0.48}}, "Si_O_Si_bridges": 44, "oxygens_on_one_Si": 9, "O_O_bonds": 0}, "structure_from_the_learned_potentials": {"cell_angstrom": [10.5, 10.5, 29.0], "elements": "Si O O Si Si Si Si O O Si Si O Si O O O O O O Si O O Si O O O O Si O Si O Si O O O O O O Si O O O Si O Si O Si Si O Si O Si Si O O Si O O O O O O O Si O Si O O O O O O O O O Hf Hf Hf O O O Hf O Hf O Hf O Hf Hf Hf O O O Hf O O Hf Hf O O Hf Hf O O O Hf O O Hf O O Hf O O O O O Hf Hf O O Hf O O Hf O O Hf Hf O O O O O O O O O O O Hf O O O Ag Ag Ag O Ag Ag O O Ag Ag O Ag", "tags": "000110000011010101110110011001011111011101001111100011011110010010101010121212222212222122112112112121211122111211212122112212222111211211211122111111111111", "positions_angstrom": [[0.76, 0.581, 6.173], [4.452, 4.374, 8.339], [8.65, 3.185, 7.062], [4.014, 5.007, 14.256], [10.248, 5.249, 10.413], [4.683, 7.5, 6.872], [5.706, 1.906, 6.266], [0.191, 9.733, 6.88], [2.17, 0.05, 5.52], [8.631, 1.666, 6.473], [7.508, 6.271, 11.184], [4.551, 8.191, 10.911], [9.533, 9.768, 8.022], [7.797, 3.745, 14.028], [4.379, 6.017, 6.26], [0.987, 4.549, 11.187], [1.183, 1.844, 7.098], [0.828, 0.49, 11.751], [9.038, 5.602, 11.456], [7.348, 0.788, 12.513], [5.341, 3.475, 6.001], [5.407, 10.278, 9.916], [5.393, 6.68, 16.035], [3.704, 10.429, 7.776], [3.813, 7.754, 8.228], [3.481, 10.29, 12.003], [0.199, 6.693, 9.804], [9.352, 4.511, 7.666], [2.787, 3.875, 6.362], [2.455, 5.324, 11.491], [4.206, 8.718, 5.882], [6.629, 3.796, 12.883], [10.133, 10.108, 9.489], [4.578, 6.505, 14.647], [5.224, 4.0, 13.746], [6.666, 2.283, 12.179], [7.197, 1.58, 5.723], [6.096, 10.202, 12.359], [3.564, 3.453, 9.43], [6.068, 8.158, 16.023], [8.646, 0.603, 7.715], [3.474, 3.99, 10.952], [1.56, 3.396, 7.31], [2.054, 3.38, 8.855], [3.437, 7.675, 9.811], [2.952, 5.119, 13.063], [0.892, 7.723, 10.877], [2.054, 0.14, 12.827], [2.059, 8.533, 10.062], [7.62, 7.162, 8.021], [9.89, 1.242, 5.48], [4.726, 0.668, 8.806], [4.879, 9.718, 11.37], [2.372, 1.501, 13.666], [8.622, 8.436, 8.018], [10.043, 10.211, 11.106], [7.288, 6.65, 9.575], [3.982, 1.878, 9.653], [4.67, 6.77, 17.584], [9.582, 4.357, 9.262], [0.354, 4.46, 7.031], [10.26, 8.66, 11.564], [4.675, 0.869, 5.546], [4.265, 4.461, 6.715], [8.604, 0.357, 11.549], [3.661, 10.243, 6.15], [3.111, 6.156, 10.202], [8.454, 5.859, 7.437], [1.582, 6.811, 12.029], [5.608, 1.663, 7.882], [6.652, 4.946, 11.74], [6.298, 7.531, 7.134], [2.525, 8.502, 19.283], [6.566, 1.536, 23.518], [9.721, 8.468, 19.826], [5.128, 1.535, 21.992], [6.241, 1.472, 18.185], [10.383, 5.03, 21.988], [6.24, 10.284, 21.705], [9.011, 5.029, 23.456], [3.714, 6.79, 21.513], [10.378, 1.534, 21.989], [6.291, 1.517, 16.17], [5.125, 8.536, 21.998], [3.712, 10.288, 21.51], [7.713, 10.283, 23.09], [8.972, 3.275, 21.505], [3.226, 6.6, 19.071], [7.716, 6.782, 23.09], [7.716, 3.28, 23.088], [5.032, 3.204, 18.037], [10.453, 3.562, 17.886], [3.754, 8.54, 23.47], [1.609, 4.634, 16.787], [4.932, 1.445, 19.9], [8.966, 6.785, 21.506], [3.555, 10.185, 19.429], [9.078, 10.403, 19.357], [1.314, 8.535, 23.517], [10.155, 5.13, 19.881], [2.463, 6.785, 23.095], [8.967, 3.35, 19.304], [6.249, 3.283, 21.697], [10.254, 1.625, 19.766], [9.692, 1.632, 16.184], [3.593, 3.122, 19.419], [0.999, 3.282, 21.697], [6.572, 5.031, 23.518], [7.956, 2.282, 15.467], [7.457, 10.019, 18.199], [5.08, 8.594, 19.828], [2.465, 3.282, 23.091], [1.89, 6.56, 17.495], [4.81, 10.332, 17.852], [0.992, 6.784, 21.704], [7.66, 4.898, 19.65], [0.99, 10.286, 21.704], [8.901, 6.631, 19.54], [2.461, 10.286, 23.094], [9.006, 8.534, 23.46], [6.359, 5.427, 16.28], [6.061, 8.638, 18.042], [3.756, 1.535, 23.466], [3.721, 3.281, 21.509], [6.254, 4.891, 18.215], [6.241, 6.785, 21.706], [1.319, 5.032, 23.517], [10.377, 8.535, 21.99], [5.132, 5.032, 21.993], [10.49, 10.279, 17.938], [3.327, 4.539, 15.627], [0.515, 5.19, 15.252], [8.962, 10.285, 21.503], [4.821, 5.111, 19.785], [7.609, 3.294, 17.623], [6.566, 8.534, 23.52], [2.437, 1.41, 19.056], [7.781, 1.607, 19.508], [1.314, 1.538, 23.519], [2.07, 2.575, 16.666], [0.696, 1.697, 17.737], [2.448, 4.633, 18.868], [3.76, 5.033, 23.462], [9.006, 1.529, 23.463], [9.601, 5.428, 13.659], [1.217, 7.314, 14.386], [4.045, 2.258, 12.315], [7.904, 0.879, 14.019], [4.022, 1.898, 15.528], [0.244, 0.11, 15.069], [7.349, 7.553, 12.064], [7.309, 7.056, 18.405], [0.878, 8.43, 17.324], [1.118, 3.258, 14.113], [1.595, 9.476, 13.854], [6.886, 8.077, 13.989]]}, "structure_after_r2SCAN": {"cell_angstrom": [10.5, 10.5, 29.0], "elements": "Si O O Si Si Si Si O O Si Si O Si O O O O O O Si O O Si O O O O Si O Si O Si O O O O O O Si O O O Si O Si O Si Si O Si O Si Si O O Si O O O O O O O Si O Si O O O O O O O O O Hf Hf Hf O O O Hf O Hf O Hf O Hf Hf Hf O O O Hf O O Hf Hf O O Hf Hf O O O Hf O O Hf O O Hf O O O O O Hf Hf O O Hf O O Hf O O Hf Hf O O O O O O O O O O O Hf O O O Ag Ag Ag O Ag Ag O O Ag Ag O Ag", "tags": "000110000011010101110110011001011111011101001111100011011110010010101010121212222212222122112112112121211122111211212122112212222111211211211122111111111111", "positions_angstrom": [[0.76, 0.581, 6.173], [4.452, 4.374, 8.339], [8.65, 3.185, 7.062], [4.081, 4.924, 14.086], [10.264, 5.247, 10.398], [4.683, 7.5, 6.872], [5.706, 1.906, 6.266], [0.191, 9.733, 6.88], [2.17, 0.05, 5.52], [8.631, 1.666, 6.473], [7.548, 6.248, 11.107], [4.594, 8.171, 10.895], [9.533, 9.768, 8.022], [7.9, 3.725, 13.831], [4.379, 6.017, 6.26], [0.99, 4.516, 11.157], [1.183, 1.844, 7.098], [0.888, 0.479, 11.72], [9.068, 5.618, 11.44], [7.429, 0.756, 12.386], [5.341, 3.475, 6.001], [5.445, 10.268, 9.884], [5.535, 6.601, 15.712], [3.704, 10.429, 7.776], [3.813, 7.754, 8.228], [3.567, 10.319, 11.958], [0.231, 6.682, 9.777], [9.352, 4.511, 7.666], [2.787, 3.875, 6.362], [2.454, 5.293, 11.439], [4.206, 8.718, 5.882], [6.701, 3.745, 12.722], [10.226, 10.091, 9.441], [4.644, 6.437, 14.383], [5.28, 3.923, 13.554], [6.737, 2.237, 12.031], [7.197, 1.58, 5.723], [6.182, 10.165, 12.312], [3.57, 3.441, 9.409], [6.253, 8.062, 15.715], [8.646, 0.603, 7.715], [3.491, 3.978, 10.925], [1.56, 3.396, 7.31], [2.054, 3.38, 8.855], [3.462, 7.666, 9.81], [2.92, 5.043, 13.004], [0.917, 7.708, 10.858], [2.122, 0.101, 12.776], [2.095, 8.531, 10.082], [7.62, 7.162, 8.021], [9.89, 1.242, 5.48], [4.726, 0.668, 8.806], [4.951, 9.693, 11.339], [2.394, 1.435, 13.681], [8.622, 8.436, 8.018], [10.113, 10.204, 11.046], [7.266, 6.626, 9.533], [3.98, 1.866, 9.654], [4.827, 6.707, 17.243], [9.582, 4.357, 9.262], [0.354, 4.46, 7.031], [10.29, 8.657, 11.535], [4.675, 0.869, 5.546], [4.265, 4.461, 6.715], [8.656, 0.346, 11.39], [3.661, 10.243, 6.15], [3.127, 6.148, 10.181], [8.454, 5.859, 7.437], [1.585, 6.769, 11.998], [5.608, 1.663, 7.882], [6.686, 4.924, 11.615], [6.298, 7.531, 7.134], [2.601, 8.365, 19.024], [6.701, 1.395, 23.127], [9.881, 8.346, 19.456], [5.263, 1.394, 21.601], [6.344, 1.286, 17.859], [10.518, 4.89, 21.597], [6.375, 10.143, 21.314], [9.146, 4.888, 23.065], [3.849, 6.65, 21.122], [10.513, 1.394, 21.598], [6.47, 1.458, 15.885], [5.26, 8.396, 21.607], [3.847, 10.147, 21.119], [7.848, 10.143, 22.699], [9.107, 3.134, 21.114], [3.472, 6.515, 18.856], [7.851, 6.642, 22.7], [7.852, 3.139, 22.697], [5.261, 3.092, 17.739], [10.681, 3.434, 17.575], [3.89, 8.399, 23.079], [1.777, 4.594, 16.653], [5.023, 1.304, 19.514], [9.101, 6.644, 21.115], [3.659, 10.0, 19.086], [9.224, 10.261, 18.972], [1.449, 8.394, 23.126], [10.319, 5.004, 19.491], [2.598, 6.644, 22.704], [9.118, 3.245, 18.912], [6.384, 3.142, 21.306], [10.382, 1.496, 19.366], [9.921, 1.587, 15.91], [3.624, 2.891, 18.884], [1.135, 3.142, 21.306], [6.707, 4.89, 23.127], [8.156, 2.293, 15.27], [7.592, 9.862, 17.883], [5.166, 8.368, 19.464], [2.6, 3.142, 22.7], [2.086, 6.482, 17.251], [4.947, 10.166, 17.508], [1.127, 6.644, 21.313], [7.837, 4.788, 19.31], [1.125, 10.145, 21.313], [9.083, 6.507, 19.146], [2.596, 10.145, 22.703], [9.142, 8.394, 23.07], [6.498, 5.344, 15.923], [6.199, 8.485, 17.711], [3.891, 1.394, 23.076], [3.856, 3.14, 21.118], [6.426, 4.81, 17.878], [6.376, 6.645, 21.316], [1.454, 4.891, 23.126], [10.512, 8.395, 21.599], [5.267, 4.891, 21.602], [10.639, 10.149, 17.564], [3.456, 4.41, 15.464], [0.6, 5.094, 15.144], [9.098, 10.145, 21.112], [5.067, 5.097, 19.426], [7.87, 3.303, 17.217], [6.702, 8.393, 23.129], [2.476, 1.11, 18.911], [7.93, 1.502, 19.089], [1.449, 1.397, 23.128], [2.564, 2.597, 16.984], [0.896, 1.568, 17.471], [2.638, 4.624, 18.738], [3.895, 4.893, 23.071], [9.141, 1.389, 23.072], [9.484, 5.621, 13.742], [1.258, 7.242, 14.305], [4.078, 2.207, 12.233], [8.083, 0.855, 13.845], [4.224, 1.77, 15.179], [0.179, -0.233, 14.894], [7.391, 7.576, 11.922], [7.471, 6.928, 18.057], [1.038, 8.295, 16.997], [1.129, 3.242, 13.93], [1.725, 9.349, 13.703], [7.352, 8.001, 13.886]]}, "run_times": ["melt and quench of 2 cells with the learned potential PET-MAD, 64 runs (156 atoms): 2,082 to 5,046 s each on 4 vCPUs (AMD EPYC, Intel Xeon).", "r²SCAN relaxation, 124 runs (156 atoms): 103 to 966 s each on 16 vCPUs (AMD EPYC, Intel Xeon).", "HSE06 single point, 4 runs (156 atoms): 426 to 676 s each on 16 vCPUs (AMD EPYC, Intel Xeon)."]}